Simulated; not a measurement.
{"formula": "Ca3ZnGe5O14", "space_group": "P321", "property": "Pockels effect", "method": {"name": "r²SCAN perturbation theory for χ⁽²⁾, the Raman tensors, the Born charges and the vibrations at Γ, in a clamped cell at 0 K and at low optical frequency", "program": "The DFT code, with our own scripts for combining those by Veithen, Gonze and Ghosez's formula", "known_error": "In our tests on ten bulk crystals with gaps over 1.5 eV in r²SCAN, a main entry was typically 16% from the measured one and 0.6 to 1.3 times it, but three or four times off against films of AlN and GaN, and other entries were rougher."}, "notes": ["r is in Voigt's notation, with x along a and z along c. Symmetry gives the entries that aren't listed, and all change sign in the inverted crystal.", "Each largest value is over all polarisations of the light and directions of the field. The field's sense, which isn't given, is the one that makes r positive, and its parts' signs follow that.", "A field E changes the refractive index n by −n³rE/2.", "A direction in square brackets is a lattice vector's.", "r²SCAN can make the gap of an oxide of Zn far too narrow and the electrons' response too large, as in our tests it made ZnO's d₃₃ three times what Zu et al. (arXiv:2304.14532) measured.", "The remaining notes are on the crystal's structure and ground state.", "The gap in r²SCAN is typically 20 to 30% too narrow, by our tests."], "values": {"largest_r_pm_per_V": 3.99, "largest_n3r_pm_per_V": 24.5, "largest_n3r_over_the_permittivity_along_the_field_pm_per_V": 1.21, "of_the_largest_r": {"light_polarised": "at θ = 65° from z and φ = −30° from x", "field": "along [110]", "electrons_part_pm_per_V": 0.45, "ions_part_pm_per_V": 3.54, "clamped_permittivity_along_the_field": 20.3, "vibrations_that_give_most": [{"frequency_cm-1": 86, "part_pm_per_V": 2.13, "kinetic_energy": "58% on Ge, 27% on O and 12% on Zn"}]}, "r_pm_per_V": {"r11": 3.1, "r41": -1.89}, "electrons_parts_pm_per_V": {"r11": 0.55, "r41": 0.0}, "ions_parts_pm_per_V": {"r11": 2.55, "r41": -1.89}, "refractive_indices_for_light_polarised": {"across c": 1.831, "along c": 1.834}}, "structure": {"cell": {"a": 8.013, "c": 5.071}, "sites": [["Ca", "3e", 0.4138, 0, 0], ["Zn", "1a", 0, 0, 0], ["Ge", "2d", "1/3", "2/3", 0.5229], ["Ge", "3f", 0.7598, 0, 0.5], ["O", "2d", "1/3", "2/3", 0.1864], ["O", "6g", 0.0845, 0.2318, 0.258], ["O", "6g", 0.1434, 0.6797, 0.6848]], "relaxed_in": "r²SCAN", "starting_structure": "a calculated one from the Alexandria database"}, "ground_state": {"method": "r²SCAN", "program": "dft", "energy_above_hull_meV_per_atom": 25, "magnetic_order": "none"}, "notes_on_the_results": {"notes": ["The electrons' response keeps r²SCAN's own gap, which is about 3.3 eV on its k-mesh, though a mesh can miss the band edges. The cell is clamped, as above its acoustic resonances, so the part that a piezoelectric strain adds is left out.", "The product n³r is largest for about the same light and field as r.", "The ratio of n³r to the clamped permittivity along the field is largest for about the same light and field as r."]}, "run_times": {"this_property": ["r²SCAN DFPT Raman tensors and χ⁽²⁾ with their ground state (23 atoms, 12 k-points, 45-point k-mesh for the density and further k-points of its own for the field's response): 90 s on 16 vCPUs (Intel Xeon).", "r²SCAN DFPT Γ-point phonons, permittivity and Born charges with their ground state (23 atoms, 36 k-points, further k-points of its own for the field's response): 62 s on 16 vCPUs (AMD EPYC).", "Together these used 41 vCPU-minutes."]}}